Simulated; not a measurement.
{"formula": "CaPtBi2", "space_group": "P4/nmm", "property": "relaxed structure and formation energy", "method": {"name": "r²SCAN+rVV10", "program": "dft"}, "notes": ["A learned potential took the relaxation's first steps, and DFT finished it. No distortion of lower symmetry was looked for, except any that an order of spins or orbitals brings, so the crystal may be unstable against one.", "The hull is built from a list of measured and predicted phases of these elements, in the same method. Most of those were relaxed by a learned potential and then loosely by DFT, which in a few left the potential's cell as it was.", "In our tests the cohesive energies of 22 transition metals missed by 0.4 eV per atom on average, and a compound carries its elements' errors in proportion.", "Without spin–orbit coupling, which lowers free atoms of Tl, Pb, Bi and Po, the cohesive energy is too high.", "The states at the Fermi level are averaged over about 0.1 eV.", "A label such as Bi1 counts that element's sites, in the structure's order.", "The formation energy is relative to fcc Ca, fcc Pt and rhombohedral Bi.", "Our list of phases has no other structure of this formula, so none was compared."], "values": {"formation_energy_eV_per_atom": -0.597, "energy_above_hull_meV_per_atom": 64, "cohesive_energy_eV_per_atom": 3.95, "band_gap_eV": 0.0, "states_at_fermi_level_per_eV_per_atom": 0.41, "unenhanced_sommerfeld_coefficient_mJ_per_K2_per_mol_of_atoms": 0.96, "density_g_per_cm3": 10.56, "volume_Å3_per_atom": 25.68, "magnetic_order": "none", "formation_energy_with_spin_orbit_eV_per_atom": -0.541, "band_gap_with_spin_orbit_eV": 0.0, "states_at_fermi_level_with_spin_orbit_per_eV_per_atom": 0.46, "dimensions_of_bonding": 3, "is_polar": false, "nearest_neighbours_Å": {"Pt–Bi": 2.8, "Ca–Pt": 3.19, "Bi–Bi": 3.3}, "neighbours": {"Ca": "4 Pt at 3.19 Å and 8 Bi (4 at 3.36 and 4 at 3.46 Å) [1 more Bi at 3.72 Å]", "Pt": "4 Bi at 2.80 Å, 4 Ca at 3.19 Å and 4 Pt at 3.30 Å", "Bi1": "4 Bi at 3.30 Å and 4 Ca at 3.46 Å", "Bi2": "4 Pt at 2.80 Å and 4 Ca at 3.36 Å [1 more Ca at 3.72 Å]"}, "lowest_mixture_of_other_formulas": [{"formula": "PtBi2", "space_group": "Pbca", "share_of_atoms": 0.393, "formation_energy_eV_per_atom": -0.274, "structure_is_from": "the Materials Project"}, {"formula": "CaPtBi", "space_group": "Pnma", "share_of_atoms": 0.357, "formation_energy_eV_per_atom": -0.861, "structure_is_by_analogy": true}, {"formula": "Ca11Bi10", "space_group": "I4/mmm", "share_of_atoms": 0.25, "formation_energy_eV_per_atom": -0.98, "structure_is_from": "the Materials Project"}], "energy_above_that_mixture_meV_per_atom": 64}, "structure": {"origin_choice": 2, "cell": {"a": 4.662, "c": 9.45}, "sites": [["Ca", "2c", 0.25, 0.25, 0.2301], ["Pt", "2a", 0.75, 0.25, 0], ["Bi", "2b", 0.75, 0.25, 0.5], ["Bi", "2c", 0.25, 0.25, 0.8362]], "relaxed_in": "r²SCAN+rVV10", "before_relaxation": {"source": "a calculated one from the Alexandria database", "space_group": "P4/nmm", "origin_choice": 2, "cell": {"a": 4.725, "c": 9.565}, "sites": [["Ca", "2c", 0.25, 0.25, 0.2251], ["Pt", "2a", 0.75, 0.25, 0], ["Bi", "2b", 0.75, 0.25, 0.5], ["Bi", "2c", 0.25, 0.25, 0.8368]]}}, "notes_on_the_results": {"notes": ["The values with spin–orbit coupling rest on a further run, with no atom moved. All the others leave it out. In our tests on four compounds of Pb, formation energies lay 0.12 eV per atom below measured enthalpies on average without the coupling, and 0.03 below with it. The coupling's change in the states at the Fermi level is only rough, above all near a band's edge, since its tetrahedra aren't corrected for the bands' curvature.", "No lower state came from starting with parallel or opposed spins."], "on_the_method": {"known_error": "On compounds with a large volume per atom in our tests, it missed measured formation enthalpies by 0.06 eV per atom and volumes by 1.7% on average. Its competing phases and elements may have used any of our builds. Put on one zero, their energies agreed within 0.13 meV per atom in nine of ten, but about one magnetic run in fifty ended in another state."}}, "run_times": {"relaxation_and_ground_state": ["The learned potential PET-MAD, first guess at the structure, which DFT may not use (8 atoms): 11 s on 4 vCPUs (AMD EPYC).", "r²SCAN+rVV10 single point, 8 runs (8 atoms): from 9 s (196 k-points, light settings) to 20 s (192 k-points, spin-polarised, light settings) on 4 vCPUs (AMD EPYC), summing to 1.7 min.", "r²SCAN+rVV10 single point, 3 runs (16 atoms, spin-polarised, light settings): from 11 s (98 k-points) to 21 s (96 k-points) on 16 vCPUs (AMD EPYC), summing to 48 s.", "r²SCAN+rVV10 relaxation (8 atoms, 192 k-points, 6 steps): 8 s on 16 vCPUs (AMD EPYC).", "r²SCAN+rVV10 single point with band energies (8 atoms, 216 k-points, bands at 121 k-points): 6 s on 16 vCPUs (AMD EPYC).", "r²SCAN+rVV10 single point with density of states (8 atoms, 147 k-points, 1,176-point k-mesh for the density of states): 8 s on 16 vCPUs (AMD EPYC).", "r²SCAN+rVV10+SOC single point with density of states (8 atoms, 147 k-points, 1,176-point k-mesh for the density of states): 26 s on 16 vCPUs (AMD EPYC).", "Together these used 33 vCPU-minutes."]}}